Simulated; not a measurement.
{"formula": "ErNi3Al9", "space_group": "R32", "property": "plasma frequency and Fermi velocity", "method": {"name": "r²SCAN", "program": "Our DFT code and BoltzTraP2 26.3.1", "known_error": "In our tests on 28 metals, its plasma frequencies missed the measured ones by 13% in the median and were mostly too high, most of all in the magnets Fe and FeSn, at 1.7 and 2.6 times the measured."}, "notes": ["BoltzTraP2 interpolated the bands from 512 irreducible k-points. The sums over the Fermi surface are at 300 K, without spin–orbit coupling. The plasma frequency is Drude's, unscreened. All electrons are taken to have one mean free path λ, which isn't calculated. Correlations that make electrons heavier are left out.", "The remaining notes are on the crystal's structure and ground state.", "Er is calculated as trivalent, with its 4f electrons held in the core, so their moment and levels are left out. Its PAW file is pslibrary's, regenerated with an added f projector that was set by agreement with VASP."], "values": {"plasma_frequency_eV": 3.35, "rms_fermi_velocity_1e5_m_per_s": 6.47, "resistivity_times_mean_free_path_1e-16_ohm_m2": 29.2, "lowest_plasma_frequency_eV": 3.07, "highest_plasma_frequency_eV": 3.48, "resistivity_times_mean_free_path_along_best_axis_1e-16_ohm_m2": 27.3, "resistivity_times_mean_free_path_along_worst_axis_1e-16_ohm_m2": 34.3}, "structure": {"cell": {"a": 7.23, "c": 27.18}, "sites": [["Er", "6c", 0, 0, 0.1668], ["Ni", "18f", 0, 0.34, 0.5817], ["Al", "6c", 0, 0, 0.0522], ["Al", "6c", 0, 0, 0.2815], ["Al", "6c", 0, 0, 0.3873], ["Al", "9d", 0.3342, 0, 0], ["Al", "9e", 0.2091, 0, 0.5], ["Al", "18f", 0, 0.67, 0.4328]], "relaxed_in": "r²SCAN", "starting_structure": "a measured one from the Crystallography Open Database"}, "ground_state": {"method": "r²SCAN", "program": "our DFT code", "energy_above_hull_meV_per_atom": 0, "magnetic_order_without_4f_moments": "none"}, "notes_on_the_results": {"notes": ["The plasma frequency is 3.48 eV in the ab plane and 3.07 along c, with a root mean square of 3.35. On their own k-mesh, these sums have 0.16 states per eV and atom at the Fermi level.", "The resistivity times λ is 27.3 × 10⁻¹⁶ Ω m² in the ab plane and 34.3 along c, with a harmonic mean of 29.2."]}, "run_times": {"this_property": ["Our DFT code, r²SCAN single point with band energies, 7 runs (26 atoms, 196 k-points): from 24 s (bands at 28 k-points) to 2.1 min (bands at 512 k-points) on 16 vCPUs (AMD EPYC), summing to 8.8 min.", "BoltzTraP2, band interpolation and Boltzmann transport, 4 runs (26 atoms, 7 bands): from 4 s (28 irreducible k-points) to 6 s (512 irreducible k-points) on 4 vCPUs (AMD EPYC), summing to 21 s.", "Together these used 2.4 vCPU-hours."]}}